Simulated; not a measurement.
{"formula": "Ti3Pd2In3", "space_group": "Immm", "property": "magnetic ordering temperature, exchange couplings and magnons", "method": {"name": "r²SCAN linear response, with a classical Monte Carlo", "program": "The DFT code and UppASD 6.0.2"}, "notes": ["The spins are turned slightly, with all the electrons free to relax, and the energy is mapped on E = −Σ J e·e over pairs of unit vectors, so a positive J favours parallel spins.", "The model leaves out anisotropy, which can hold a collinear order against a small gain.", "The Curie–Weiss temperature is much rougher than an ordering temperature, and can have the wrong sign where couplings compete.", "A coupling's neighbours are the number of such pairs that an atom of its first site has, on average.", "An element's sites are numbered as they come in the structure.", "The remaining notes are on the crystal's structure and ground state.", "r²SCAN can give a metal moments that are too large, or that the real one lacks, and can choose the wrong order."], "caution": "Some of these results are doubtful; see the notes after them.", "values": {"neel_temperature_K": null, "mean_field_temperature_K": null, "curie_weiss_temperature_K": 129, "model_keeps_the_order": false, "magnon_bandwidth_meV": null, "mean_spins_with_what_they_induce_μB": {"Ti1": 1.32, "Ti2": 0.77}, "chief_couplings": [{"pair": "Ti1–Ti2", "distance_Å": 3.0, "neighbours": 4, "spins": "parallel", "J_meV": 20.9}, {"pair": "Ti1–Ti2", "distance_Å": 5.26, "neighbours": 8, "spins": "opposed", "J_meV": 2.2}, {"pair": "Ti2–Ti2", "distance_Å": 4.21, "neighbours": 1, "spins": "parallel", "J_meV": -4.7}, {"pair": "Ti2–Ti2", "distance_Å": 4.32, "neighbours": 2, "spins": "opposed", "J_meV": -2.4}, {"pair": "Ti2–Ti2", "distance_Å": 4.69, "neighbours": 2, "spins": "opposed", "J_meV": -1.6}, {"pair": "Ti2–Ti2", "distance_Å": 4.69, "neighbours": 2, "spins": "parallel", "J_meV": -1.1}, {"pair": "Ti1–Ti1", "distance_Å": 4.32, "neighbours": 2, "spins": "opposed", "J_meV": -17.2}, {"pair": "Ti1–Ti1", "distance_Å": 8.64, "neighbours": 2, "spins": "parallel", "J_meV": 1.8}]}, "structure": {"cell": {"a": 4.261, "b": 4.322, "c": 15.567}, "sites": [["Ti", "2a", 0, 0, 0], ["Ti", "4j", 0.5, 0, 0.1353], ["Pd", "4i", 0, 0, 0.2478], ["In", "2c", 0.5, 0.5, 0], ["In", "4j", 0.5, 0, 0.3633]], "relaxed_in": "r²SCAN", "starting_structure": "a calculated one from the Alexandria database"}, "ground_state": {"method": "r²SCAN", "program": "dft", "energy_above_hull_meV_per_atom": 24, "magnetic_order": "antiferromagnetic"}, "notes_on_the_results": {"notes": ["In this calculation it is a metal.", "All of one atom's couplings add up to: Ti1 +104, Ti2 +42.1 meV. In such a sum each counts as positive where it favours this order. The model fades them out between 12 and 24 Å, and each sum is of the faded ones, though the chief couplings are given whole. In the model, parallel spins lie 13 meV per spin above this order, with the structure held.", "Cooled in UppASD, the model ends in a spiral or canted state, 0.20 meV per spin below this order. That gain is 0.6% of the cooled state's energy. In that state the Ti1–Ti2 pairs at 7.42 Å that are opposed in this order have a mean cosine of 0.00, and the Ti1–Ti2 pairs at 7.42 Å that are parallel in this order have a mean cosine of 0.00.", "In a classical Monte Carlo (UppASD) the cooled state orders at 119 K, against 283 K in mean field. Since that state isn't the collinear order that was calculated, neither of its temperatures is given as a value. Couplings from small turns may not hold so far from the calculated order, so they suggest only that turning some spins would lower it. Pairs with the small moments of Ti2 carry 86% of the couplings. Such moments change their size as they turn, which the model leaves out, so the temperatures are rough.", "The response is on a k-mesh of 405 points, with a smearing of 0.1 eV.", "A metal's distant couplings converge slowly. In our test on 142 metals of up to 16 atoms, by the force theorem, a k-mesh 1.5 times as fine, with the couplings faded out by 36 Å, changed the mean-field temperature by a median 1%. It changed those stiffnesses and magnon speeds that we would give as values by a median 3%, and one in ten by over 14%, and it reversed the order's stability against small turns in 9 of the metals.", "The remaining notes are on the crystal's structure and ground state.", "The crystal lies 24 meV per atom above another structure of this formula, one from OQMD in space group P-62m."]}, "run_times": {"this_property": ["r²SCAN single point (16 atoms, 60 k-points, spin-polarised, light settings): 5 s on 16 vCPUs (AMD EPYC).", "r²SCAN single point with exchange couplings (16 atoms, 405 k-points, spin-polarised): 35 min on 16 vCPUs (Intel Xeon).", "UppASD, classical Heisenberg Monte Carlo temperature scan with the model's ground state and spin waves (6 spins and 3,652 couplings per cell, supercells of some thousands of spins): 7.8 min on 4 vCPUs (AMD EPYC).", "Together these used 9.8 vCPU-hours."]}}